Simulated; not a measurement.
{"formula": "SrTiGe2O7", "space_group": "C2", "property": "Seebeck coefficient against doping and temperature", "of": {"carriers": "holes"}, "method": {"name": "Boltzmann equation at a constant relaxation time, on r²SCAN's bands with spin–orbit coupling", "program": "The DFT code and BoltzTraP2 26.3.1", "known_error": "In our only tests with gaps over 1 eV in r²SCAN, on three oxides and TiCoSb, whose gaps reach 2.2 eV, it fell short of all 14 measured coefficients, typically by a third."}, "notes": ["BoltzTraP2 interpolated the bands from 134 k-points that symmetry leaves distinct, and misses further points near the edges by about 1 meV.", "Each mass is that of one parabolic band with as many holes and the same conductivity or Seebeck coefficient.", "The values without an axis are for grains of all orientations side by side. In so low a symmetry the axes are the conductivity's principal ones, which are found anew at each doping and temperature.", "While one sign of carrier conducts, the coefficient depends on how the relaxation time changes with energy, and not on its length. The second set of values has scattering in proportion to the density of states, which in doped crystals missed measurements by more, nearly always falling short, and sometimes had the wrong sign.", "Doping only moves the Fermi level in the static crystal's bands, which is crude at 10²¹ per cm³. Phonon drag and polarons are left out, and whether the crystal can be so doped or so heated isn't calculated.", "The remaining notes are on the crystal's structure and ground state.", "In a wide-gap oxide of Ti, V, Nb, Ta, Mo or W, the gap in r²SCAN is typically 0 to 15% below the measured edge of absorption, by our tests."], "caution": "Some of these results are doubtful; see the notes after them.", "structure": {"cell": {"a": 7.033, "b": 8.495, "c": 4.776, "beta": 98.83}, "sites": [["Sr", "2a", 0, 0, 0], ["Ti", "2a", 0, 0.5842, 0], ["Ge", "4c", 0.2214, 0.2637, 0.4328], ["O", "2b", 0, 0.1758, 0.5], ["O", "4c", 0.1222, 0.7705, 0.2539], ["O", "4c", 0.166, 0.4348, 0.2293], ["O", "4c", 0.2027, 0.6168, 0.7837]], "relaxed_in": "r²SCAN", "starting_structure": "a calculated one from the Alexandria database"}, "values": {"net_doping_per_cm3": [1e+18, 1e+19, 1e+20, 1e+21], "seebeck_coefficient_microvolt_per_K": {"300 K": [666, 469, 276, 122], "600 K": [779, 581, 384, 197], "900 K": [832, 634, 436, 241]}, "seebeck_coefficient_with_scattering_by_density_of_states_microvolt_per_K": {"300 K": [590, 393, 200, 34], "600 K": [697, 499, 302, 114], "900 K": [762, 564, 366, 174]}, "seebeck_coefficient_by_axis_microvolt_per_K": {"best conducting": {"300 K": [647, 449, 256, 98], "600 K": [753, 555, 358, 176], "900 K": [814, 616, 419, 230]}, "second": {"300 K": [705, 507, 315, 152], "600 K": [808, 609, 411, 214], "900 K": [840, 642, 443, 241]}, "third": {"300 K": [699, 501, 309, 154], "600 K": [810, 612, 415, 225], "900 K": [862, 663, 465, 270]}}, "conductivity_over_relaxation_time_1e18_per_ohm_m_s": {"300 K": [0.0087, 0.087, 0.84, 6.5], "600 K": [0.0049, 0.049, 0.48, 4.2], "900 K": [0.0033, 0.032, 0.32, 3.0]}, "conductivity_over_relaxation_time_by_axis_1e18_per_ohm_m_s": {"best conducting": {"300 K": [0.017, 0.17, 1.6, 11], "600 K": [0.008, 0.079, 0.77, 6.3], "900 K": [0.0047, 0.047, 0.47, 4.2]}, "second": {"300 K": [0.0059, 0.059, 0.58, 5.6], "600 K": [0.0045, 0.045, 0.44, 4.0], "900 K": [0.0032, 0.032, 0.32, 2.9]}, "third": {"300 K": [0.0032, 0.032, 0.32, 3.0], "600 K": [0.0024, 0.024, 0.24, 2.2], "900 K": [0.0018, 0.018, 0.18, 1.7]}}, "fermi_level_below_the_valence_band_top_eV": {"300 K": [-0.14, -0.08, -0.01, 0.07], "600 K": [-0.35, -0.23, -0.11, 0.02], "900 K": [-0.6, -0.42, -0.24, -0.05]}, "conductivity_mass_in_electron_masses": {"300 K": [3.2, 3.2, 3.4, 4.3], "600 K": [5.7, 5.7, 5.8, 6.7], "900 K": [8.7, 8.7, 8.8, 9.5]}, "seebeck_mass_in_electron_masses": {"300 K": [3.8, 3.8, 3.9, 4.6], "600 K": [4.6, 4.6, 4.6, 4.7], "900 K": [4.6, 4.6, 4.6, 4.5]}, "highest_power_factor_over_relaxation_time_1e10_W_per_m_K2_s": {"300 K": 9.7, "600 K": 16, "900 K": 17}, "doping_at_that_power_factor_per_cm3": {"300 K": 8e+20, "600 K": 1e+21, "900 K": 1e+21}, "seebeck_coefficient_at_that_power_factor_microvolt_per_K": {"300 K": 134, "600 K": 197, "900 K": 241}, "gap_of_these_bands_eV": 3.47}, "ground_state": {"method": "r²SCAN", "program": "dft", "energy_above_hull_meV_per_atom": 56, "magnetic_order": "none"}, "notes_on_the_results": {"notes": ["The bands have a gap of 3.47 eV, against a gap of 3.48 eV without spin–orbit coupling.", "Within 0.3 eV of their top, the valence bands have maxima at Γ (one valley), at a point near k = (0.61, 0, −0.29) (2 valleys, in one spin–orbit branch, 0.10 eV lower), at the zone-boundary point k = (0, 1, 0.5) (one valley, in one spin–orbit branch, 0.11 eV lower), at a point near k = (0.14, 0.89, 0.32) (2 valleys, 0.20 eV lower) and further off at other points. Here k is in the reciprocal axes of the conventional cell. Valleys with a barrier of under 15 meV between them count as one. Where the coupling parts the spins, a valley that is named for a point may lie beside it.", "The highest power factor is sought among the dopings of 10¹⁷ to 10²¹ per cm³ that give the coefficient the carriers' own sign, and leave the Fermi level within 0.5 eV of the gap. At 600 and 900 K it is still rising at one of those limits."]}, "run_times": {"this_property": ["r²SCAN+SOC single point with band energies, 2 runs (11 atoms, 75 k-points): 18 s (bands at 81 k-points) and 26 s (bands at 89 k-points) on 16 vCPUs.", "BoltzTraP2, band interpolation and Boltzmann transport (11 atoms, 20 bands, 134 irreducible k-points): 7 s on 4 vCPUs (AMD EPYC).", "BoltzTraP2, band interpolation and search for valleys (11 atoms, 20 bands, 134 irreducible k-points): 2 s on 4 vCPUs (AMD EPYC).", "Together these used 12 vCPU-minutes."]}}